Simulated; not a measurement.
{"formula": "Li2MnSiO4", "space_group": "Pc", "property": "band gap", "method": {"name": "HSE06, without phonons or spin–orbit coupling", "program": "dft", "known_error": "We have no test on such salts of divalent manganese, and in our tests on ten ionic halides without moments, to which it gave 4 to 6 eV, HSE06 was 1.1 to 2.6 eV narrower than the measured band gap."}, "notes": ["Whether the gap is direct is judged in the zone of the magnetic cell, which is twice as large as the crystal's primitive cell and folds its bands.", "Excitations within a partly filled d shell can absorb light far below this gap.", "The remaining notes are on the crystal's structure and ground state.", "r²SCAN+U can choose the wrong magnetic order, or give one to a crystal that really has none."], "structure": {"cell": {"a": 4.995, "b": 5.44, "c": 8.005, "beta": 128.49}, "sites": [["Li", "2a", 0, 0.1521, 0], ["Li", "2a", 0.2518, 0.317, 0.7523], ["Mn", "2a", 0.7469, 0.3353, 0.2455], ["Si", "2a", 0.4947, 0.1694, 0.5008], ["O", "2a", 0.1732, 0.1722, 0.5067], ["O", "2a", 0.3752, 0.3209, 0.286], ["O", "2a", 0.5986, 0.1134, 0.9939], ["O", "2a", 0.8241, 0.3042, 0.717]], "relaxed_in": "r²SCAN+U (U = 1.7 eV on Mn)", "starting_structure": "a calculated one from the Materials Cloud three-dimensional crystals database, as copied in the data set Massive Atomic Diversity"}, "values": {"band_gap_eV": 4.81, "gap_type": "indirect", "least_direct_gap_eV": 4.87, "sizes_of_the_largest_moments_within_atomic_spheres_μB": {"Mn": 4.07}}, "ground_state": {"method": "r²SCAN+U", "program": "dft", "energy_above_hull_meV_per_atom": 7, "band_gap_eV": 3.82, "magnetic_order": "antiferromagnetic"}, "notes_on_the_results": {"notes": ["The remaining notes are on the crystal's structure and ground state.", "The crystal lies 7 meV per atom above another structure of this formula, a measured one (COD 2236685) in space group Pmn2_1."]}, "run_times": {"this_property": ["HSE06 single point with band energies (32 atoms, 16 k-points, bands at 3 k-points, spin-polarised): 1.7 min on 16 vCPUs (AMD EPYC)."]}}